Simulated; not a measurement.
{"material": "TaNi₂ on α-Ga₂O₃(0001)", "family": "contacts to zinc oxide and gallium oxide", "design": {"semiconductor": "alpha-Ga2O3", "face": "(0001)", "contact": "TaNi2"}, "name": "TaNi₂ on α-Ga₂O₃(0001)", "semiconductor": "alpha-Ga2O3", "semiconductor_face": "(0001)", "contact": "TaNi2", "contact_structure": "relaxed from COD 1522278", "contact_space_group": "I4/mmm", "spin": "none, so any magnetic order is left out", "terminating_element": null, "segregated_element": null, "method": "Periodic cells of alternating semiconductor and contact, each with two interfaces and its own orientation of the contact, which takes the strain. The learned potential PET-MAD chose each cell's endings and arrangement. Our DFT code then relaxed all but the semiconductor's middle in r²SCAN (PAW, 480 eV). A barrier joins r²SCAN's Fermi level to the bulk's HSE06 band edges through the electrostatic potential in that middle, with spin–orbit coupling in the valence edge. It and the interface energy are means of the cell's two interfaces. The interface energy is against the bulk semiconductor and the strained contact, whose strain energy is the learned potential's, at the chemical potentials given, which are in the middle of any range that is left free, and against the pure element for any added atoms. That with no reservoir has each cell at the potentials that favour it least, of those that the two crystals allow. A relaxation has settled once its forces are under 0.12 eV/Å and the next step promises under 0.03 eV, or once they are under 0.35 eV/Å and two steps have gained under 0.03 eV.", "check_against_measurements": {"summary": "This method failed its comparison with measurements on such contacts. Against published electron barriers of 28 contacts on ZnO and β-Ga₂O₃, it was 0.57 eV off (root mean square), and 0.28 eV too low on average. The difference between two contacts was 0.75 eV off, which is worse than the 0.25 eV of predicting none, as it makes barriers vary with the metal far more than measured ones do. Compounds and interface energies are unchecked. That comparison came before the search was made to favour stoichiometric faces, and a rerun of most of its cases was still worse than predicting none. The calculated gaps of ZnO and β-Ga₂O₃ are only 2.50 and 4.19 eV, against a measured 3.35 (as quoted in Allen's thesis, University of Canterbury, 2008) and 4.88 (as quoted by Mock et al., Physical Review B 96, 245205, 2017), so hole barriers are probably too low. So these values are this method's, and aren't known to be a real contact's.", "properties": {}}, "notes": ["every interface is clean and at 0 K; the search lets the outer 3 to 4 Å of each crystal mix, which for a reactive metal can take up most or all of the contact, as that may be only 11 Å thick", "the search is short and can miss the lowest arrangement, and the barriers have no image lowering or band bending", "the k-mesh is shifted to leave out the zone's centre, so states at a band's very edge aren't sampled; a negative barrier means that the Fermi level lies in the band, and its size is rough", "VASP supplied the band edges' small steps from the k-mesh to the true extrema, and the spin–orbit shift", "in choosing the cells, any more or less O than a stoichiometric face has was priced at whichever end of the semiconductor's range of chemical potentials favours it least"], "caution": "Some of these results are doubtful; see the notes after them.", "electron_barrier_eV": 0.38, "hole_barrier_eV": 4.24, "hse06_band_gap_eV": 4.62, "interface_energy_J_per_m2": -0.34, "interface_energy_with_no_reservoir_J_per_m2": 1.48, "values_are": "means over the cells", "cells_without_a_result": 0, "barrier_standard_error_eV": 0.19, "barrier_standard_error_is": "from the 0.27 eV by which such a contact's cells usually scatter", "chemical_potentials_against_the_elements_eV": {"Ga": -2.59, "O": -1.72, "Ta": -0.48, "Ni": -0.24}, "cells": [{"contact_face": "(101)", "contact_strains_percent": [2.3, -4.9], "area_angstrom2": 64.5, "formula": "Ga61Ni40O99Ta23", "electron_barrier_eV": 0.26, "hole_barrier_eV": 4.37, "interface_energy_J_per_m2": -0.37, "rough_electron_barriers_at_the_semiconductors_upper_and_lower_faces_from_the_field_in_its_middle_eV": [0.57, -0.06], "k_mesh": [4, 4, 1], "largest_force_eV_per_angstrom": 0.111, "relaxation_settled": true, "thickest_mixed_layer_angstrom": 0.7, "contact_atoms": 63, "contact_atoms_over_3.6_angstrom_from_the_semiconductors": 36, "structure_from_the_learned_potential": {"lattice_angstrom": [[0.0, 8.633, 0.0], [-7.476, -4.317, 0.0], [0.264, -2.702, 37.162]], "species": ["Ta", "Ta", "Ta", "Ta", "Ta", "Ni", "Ni", "Ni", "Ni", "Ni", "Ni", "Ni", "Ni", "Ni", "Ni", "Ta", "Ta", "Ta", "Ta", "Ta", "O", "O", "O", "O", "O", "O", "O", "O", "O", "Ga", "Ga", "Ga", "Ga", "Ga", "Ga", "O", "O", "O", "O", "O", "O", "O", "O", "O", "Ga", "Ga", "Ga", "Ga", "Ga", "Ga", "O", "O", "O", "O", "O", "O", "O", "O", "O", "Ga", "Ga", "Ga", "Ga", "Ga", "Ga", "O", "O", "O", "O", "O", "O", "O", "O", "O", "Ga", "Ga", "Ga", "Ga", "Ga", "Ga", "O", "O", "O", "O", "O", "O", "O", "O", "O", "Ga", "Ga", "Ga", "Ga", "Ga", "Ga", "O", "O", "O", "O", "O", "O", "O", "O", "O", "Ga", "Ga", "Ga", "Ga", "Ga", "Ga", "O", "O", "O", "O", "O", "O", "O", "O", "O", "Ga", "Ga", "Ga", "Ga", "Ga", "Ga", "O", "O", "O", "O", "O", "O", "O", "O", "O", "Ga", "Ga", "Ga", "Ga", "Ga", "Ga", "O", "O", "O", "O", "O", "O", "O", "O", "O", "Ga", "Ga", "Ga", "Ga", "Ga", "Ga", "O", "O", "O", "O", "O", "O", "O", "O", "O", "Ga", "Ga", "Ga", "Ga", "Ga", "Ga", "O", "O", "O", "O", "O", "O", "O", "O", "O", "Ta", "Ta", "Ta", "Ga", "Ni", "Ni", "Ni", "Ni", "Ni", "Ni", "Ni", "Ni", "Ni", "Ni", "Ta", "Ta", "Ta", "Ta", "Ta", "Ni", "Ni", "Ni", "Ni", "Ni", "Ni", "Ni", "Ni", "Ni", "Ni", "Ta", "Ta", "Ta", "Ta", "Ta", "Ni", "Ni", "Ni", "Ni", "Ni", "Ni", "Ni", "Ni", "Ni", "Ni"], "cartesian_positions_angstrom": [[-6.938, 0.385, -15.886], [-3.984, 5.532, -15.779], [-1.017, 2.044, -15.756], [-2.506, -0.536, -15.75], [-5.478, 2.983, -15.708], [-1.618, 5.938, -14.796], [-6.108, -1.865, -14.76], [-0.013, 8.57, -14.595], [-4.653, 0.661, -14.646], [-3.127, 3.173, -14.598], [-0.693, 3.835, -14.004], [-5.067, 4.745, -13.782], [-2.397, 0.892, -13.841], [-6.831, 1.715, -13.821], [-3.623, -1.654, -13.655], [-4.815, 2.481, -12.765], [-0.372, 1.821, -12.76], [-1.201, 7.467, -12.736], [-2.616, 4.721, -12.721], [-5.722, -0.498, -12.682], [-6.846, 2.608, -11.829], [-4.365, -1.494, -11.66], [-4.297, 4.283, -11.615], [-1.604, 2.721, -11.37], [-1.721, 5.878, -11.319], [-6.767, -2.803, -11.195], [-1.923, -0.184, -11.178], [-6.778, -0.117, -11.111], [-4.32, 1.709, -11.043], [-5.018, 5.72, -10.484], [-7.485, 1.431, -10.363], [-2.536, 1.42, -10.348], [-0.035, 2.866, -9.834], [-2.491, 7.215, -9.791], [-4.922, 2.789, -9.548], [-3.483, 5.744, -9.16], [-5.754, 4.376, -9.133], [-0.741, 7.067, -9.057], [-5.744, -1.616, -9.016], [-3.305, 0.116, -9.003], [-0.788, 4.434, -8.997], [-6.011, 1.415, -8.959], [-1.0, 1.425, -8.995], [-3.184, 2.773, -8.952], [-7.484, 4.314, -8.165], [-5.005, -0.049, -8.133], [-2.484, 4.357, -8.131], [-5.006, -2.858, -7.57], [-7.479, 1.424, -7.516], [-2.481, 1.447, -7.496], [-4.029, 4.326, -6.824], [-1.755, 5.65, -6.784], [-6.733, -3.018, -6.793], [-6.71, 3.01, -6.79], [-4.218, -1.32, -6.777], [-6.497, -0.024, -6.756], [-4.244, 1.325, -6.772], [-1.519, -0.022, -6.772], [-1.73, 3.023, -6.728], [0.003, 2.863, -5.888], [-2.504, -1.436, -5.886], [-4.984, 2.89, -5.893], [-4.992, 0.008, -5.292], [-7.479, -4.326, -5.306], [-2.481, 4.31, -5.286], [-3.25, -0.122, -4.521], [-0.762, 1.561, -4.52], [-3.474, 2.876, -4.521], [-5.736, 4.195, -4.528], [-3.256, 5.878, -4.525], [-5.959, -1.449, -4.521], [-0.745, 4.195, -4.511], [-5.751, 1.576, -4.519], [-0.979, 7.184, -4.522], [-2.492, 1.439, -3.657], [-4.984, -2.878, -3.657], [0.0, 5.755, -3.657], [0.0, 2.878, -3.064], [-2.492, -1.439, -3.064], [-4.984, 2.878, -3.064], [-6.72, 0.128, -2.24], [-1.736, 2.75, -2.24], [-6.498, -2.878, -2.24], [-1.736, 0.128, -2.24], [-4.228, -1.567, -2.24], [-1.513, 5.755, -2.24], [-4.228, 4.445, -2.24], [-6.72, 2.75, -2.24], [-4.005, 1.439, -2.24], [-4.984, 0.0, -1.417], [-7.476, -4.316, -1.417], [-2.492, 4.316, -1.417], [-2.492, 1.439, -0.823], [-4.984, 5.755, -0.823], [-7.476, 1.439, -0.823], [-0.757, 1.311, 0.0], [-5.741, -1.311, 0.0], [-0.979, 4.316, 0.0], [-3.249, 5.627, 0.0], [-0.757, 7.322, 0.0], [-3.471, 0.0, 0.0], [-5.741, 1.311, 0.0], [-3.249, 3.006, 0.0], [-5.963, 4.316, 0.0], [0.0, 2.878, 0.823], [-2.492, -1.439, 0.823], [-4.984, 2.878, 0.823], [-4.984, 0.0, 1.417], [-7.476, -4.316, 1.417], [-2.492, 4.316, 1.417], [-4.228, 1.567, 2.24], [-6.72, -0.128, 2.24], [-4.005, -1.439, 2.24], [-6.72, -2.75, 2.24], [-1.736, -0.128, 2.24], [-6.498, 2.878, 2.24], [-1.736, 5.884, 2.24], [-4.228, 4.188, 2.24], [-1.513, 2.878, 2.24], [-2.492, 1.439, 3.064], [-4.984, -2.878, 3.064], [0.0, 5.755, 3.064], [0.0, 2.878, 3.657], [-2.492, -1.439, 3.657], [-4.984, 2.878, 3.657], [-5.751, -1.572, 4.513], [-3.245, 0.124, 4.52], [-5.957, 1.447, 4.516], [-0.76, 7.065, 4.515], [-5.738, 4.44, 4.512], [-0.976, 1.445, 4.519], [-3.254, 2.743, 4.517], [-0.749, 4.441, 4.51], [-3.469, 5.763, 4.506], [-4.987, -0.004, 5.3], [-7.476, -4.317, 5.299], [-2.49, 4.319, 5.28], [-2.493, 1.43, 5.899], [-4.985, -2.881, 5.884], [0.004, 5.767, 5.896], [-4.003, 4.328, 6.744], [-6.493, 0.02, 6.751], [-4.252, -1.314, 6.754], [-1.723, 5.623, 6.751], [-1.729, 2.997, 6.76], [-1.51, -0.011, 6.765], [-6.712, -3.031, 6.772], [-6.717, 3.004, 6.782], [-4.223, 1.308, 6.786], [-7.452, -1.441, 7.463], [-2.513, -1.45, 7.505], [-4.97, 2.893, 7.518], [-2.47, 4.308, 8.119], [-0.023, 8.601, 8.162], [-4.997, 0.021, 8.164], [-3.241, 5.857, 8.962], [-5.98, -1.45, 8.968], [-3.471, 2.897, 8.982], [-3.229, -0.152, 8.988], [-0.827, 1.52, 9.03], [-0.753, 4.212, 9.024], [-5.752, 4.198, 9.061], [-5.811, 1.536, 9.068], [-0.932, 7.16, 9.074], [-4.952, 5.77, 9.763], [-2.559, 1.422, 9.87], [-7.484, 1.413, 9.996], [-0.073, 2.863, 10.221], [-2.472, 7.185, 10.314], [-4.99, 2.85, 10.327], [-4.035, 1.432, 11.084], [-4.182, -1.618, 11.137], [-6.514, -2.795, 11.22], [-1.613, 5.68, 11.228], [-1.699, 2.713, 11.299], [-1.6, -0.043, 11.336], [-4.202, 4.348, 11.378], [-6.62, 2.776, 11.424], [-6.81, -0.159, 11.469], [-2.455, 4.251, 12.182], [-7.398, -4.234, 12.23], [-5.524, -1.28, 12.506], [-4.023, 1.284, 12.917], [-4.715, 5.046, 13.402], [-1.698, 1.786, 13.418], [-6.185, 2.487, 13.506], [-0.114, 4.246, 13.514], [-3.139, -0.969, 13.593], [-6.858, -2.434, 14.29], [-3.698, 3.049, 14.431], [-2.346, 5.39, 14.435], [-0.76, 8.145, 14.506], [-5.329, 0.209, 14.536], [-5.914, 4.104, 15.381], [-1.406, 3.25, 15.371], [-4.441, -2.007, 15.388], [-7.437, 1.514, 15.402], [-2.884, 0.68, 15.411], [-6.588, -0.828, 16.412], [-0.514, 1.078, 16.478], [-5.017, 1.954, 16.381], [-2.091, 7.039, 16.366], [-3.565, 4.454, 16.469], [-1.214, 4.818, 17.407], [-2.684, 2.252, 17.433], [-7.204, 3.12, 17.365], [-4.223, -0.321, 17.308], [-5.67, -2.949, 17.485], [-3.33, 6.08, 18.399], [-4.826, 3.459, 18.418], [-1.871, 0.017, 18.396], [-6.336, 0.901, 18.333], [-0.35, 2.618, 18.452], [-5.415, -1.228, 19.371], [-7.006, -4.009, 19.394], [-3.993, 1.196, 19.397], [-0.992, 6.446, 19.374], [-2.433, 3.834, 19.437], [-0.038, 4.331, 20.429], [-1.642, 1.521, 20.464], [-6.124, 2.431, 20.397], [-3.12, -0.992, 20.462], [-4.587, 5.087, 20.362]]}, "structure_relaxed_in_r2scan": {"lattice_angstrom": [[0.0, 8.633, 0.0], [-7.476, -4.317, 0.0], [0.287, -2.726, 37.129]], "species": ["Ta", "Ta", "Ta", "Ta", "Ta", "Ni", "Ni", "Ni", "Ni", "Ni", "Ni", "Ni", "Ni", "Ni", "Ni", "Ta", "Ta", "Ta", "Ta", "Ta", "O", "O", "O", "O", "O", "O", "O", "O", "O", "Ga", "Ga", "Ga", "Ga", "Ga", "Ga", "O", "O", "O", "O", "O", "O", "O", "O", "O", "Ga", "Ga", "Ga", "Ga", "Ga", "Ga", "O", "O", "O", "O", "O", "O", "O", "O", "O", "Ga", "Ga", "Ga", "Ga", "Ga", "Ga", "O", "O", "O", "O", "O", "O", "O", "O", "O", "Ga", "Ga", "Ga", "Ga", "Ga", "Ga", "O", "O", "O", "O", "O", "O", "O", "O", "O", "Ga", "Ga", "Ga", "Ga", "Ga", "Ga", "O", "O", "O", "O", "O", "O", "O", "O", "O", "Ga", "Ga", "Ga", "Ga", "Ga", "Ga", "O", "O", "O", "O", "O", "O", "O", "O", "O", "Ga", "Ga", "Ga", "Ga", "Ga", "Ga", "O", "O", "O", "O", "O", "O", "O", "O", "O", "Ga", "Ga", "Ga", "Ga", "Ga", "Ga", "O", "O", "O", "O", "O", "O", "O", "O", "O", "Ga", "Ga", "Ga", "Ga", "Ga", "Ga", "O", "O", "O", "O", "O", "O", "O", "O", "O", "Ga", "Ga", "Ga", "Ga", "Ga", "Ga", "O", "O", "O", "O", "O", "O", "O", "O", "O", "Ta", "Ta", "Ta", "Ga", "Ni", "Ni", "Ni", "Ni", "Ni", "Ni", "Ni", "Ni", "Ni", "Ni", "Ta", "Ta", "Ta", "Ta", "Ta", "Ni", "Ni", "Ni", "Ni", "Ni", "Ni", "Ni", "Ni", "Ni", "Ni", "Ta", "Ta", "Ta", "Ta", "Ta", "Ni", "Ni", "Ni", "Ni", "Ni", "Ni", "Ni", "Ni", "Ni", "Ni"], "cartesian_positions_angstrom": [[-6.956, 0.419, -15.851], [-3.976, 5.568, -15.745], [-1.039, 2.086, -15.743], [-2.538, -0.505, -15.732], [-5.506, 3.01, -15.733], [-1.616, 6.002, -14.759], [-6.118, -1.791, -14.759], [-0.1, 8.549, -14.656], [-4.671, 0.687, -14.594], [-3.182, 3.216, -14.548], [-0.777, 3.85, -13.972], [-5.226, 4.733, -13.859], [-2.414, 0.965, -13.812], [-6.84, 1.722, -13.781], [-3.633, -1.618, -13.624], [-4.795, 2.491, -12.773], [-0.322, 1.831, -12.739], [-1.149, 7.554, -12.719], [-2.677, 4.847, -12.736], [-5.741, -0.522, -12.679], [-6.815, 2.6, -11.798], [-4.358, -1.509, -11.62], [-4.229, 4.233, -11.496], [-1.504, 2.675, -11.251], [-1.733, 5.913, -11.282], [-6.753, -2.864, -11.123], [-1.914, -0.19, -11.121], [-6.728, -0.131, -11.048], [-4.29, 1.682, -11.037], [-5.01, 5.698, -10.484], [-7.487, 1.411, -10.37], [-2.527, 1.405, -10.334], [-0.04, 2.836, -9.849], [-2.494, 7.192, -9.812], [-4.899, 2.81, -9.622], [-3.488, 5.746, -9.094], [-5.731, 4.366, -9.056], [-0.744, 7.047, -9.011], [-5.75, -1.619, -8.964], [-3.29, 0.096, -8.95], [-0.775, 4.428, -8.96], [-5.989, 1.444, -8.938], [-0.996, 1.413, -8.913], [-3.195, 2.758, -8.903], [-7.474, 4.298, -8.172], [-5.012, -0.045, -8.16], [-2.481, 4.346, -8.139], [-5.0, -2.864, -7.583], [-7.48, 1.424, -7.542], [-2.475, 1.431, -7.504], [-4.016, 4.332, -6.769], [-1.748, 5.635, -6.746], [-6.718, -3.03, -6.745], [-6.719, 3.001, -6.744], [-4.229, -1.324, -6.734], [-6.497, -0.013, -6.728], [-4.232, 1.314, -6.724], [-1.515, -0.026, -6.719], [-1.733, 3.01, -6.689], [0.008, 2.86, -5.9], [-2.506, -1.444, -5.891], [-4.982, 2.887, -5.902], [-4.987, 0.006, -5.314], [-7.48, -4.328, -5.317], [-2.481, 4.309, -5.302], [-3.254, -0.129, -4.485], [-0.753, 1.559, -4.486], [-3.474, 2.881, -4.488], [-5.74, 4.188, -4.495], [-3.248, 5.876, -4.491], [-5.962, -1.443, -4.492], [-0.749, 4.191, -4.482], [-5.744, 1.57, -4.488], [-0.98, 7.187, -4.487], [-2.492, 1.439, -3.657], [-4.984, -2.878, -3.657], [0.0, 5.755, -3.657], [0.0, 2.878, -3.064], [-2.492, -1.439, -3.064], [-4.984, 2.878, -3.064], [-6.72, 0.128, -2.24], [-1.736, 2.75, -2.24], [-6.498, -2.878, -2.24], [-1.736, 0.128, -2.24], [-4.228, -1.567, -2.24], [-1.513, 5.755, -2.24], [-4.228, 4.445, -2.24], [-6.72, 2.75, -2.24], [-4.005, 1.439, -2.24], [-4.984, 0.0, -1.417], [-7.476, -4.316, -1.417], [-2.492, 4.316, -1.417], [-2.492, 1.439, -0.823], [-4.984, 5.755, -0.823], [-7.476, 1.439, -0.823], [-0.757, 1.311, 0.0], [-5.741, -1.311, 0.0], [-0.979, 4.316, 0.0], [-3.249, 5.627, 0.0], [-0.757, 7.322, 0.0], [-3.471, 0.0, 0.0], [-5.741, 1.311, 0.0], [-3.249, 3.006, 0.0], [-5.963, 4.316, 0.0], [0.0, 2.878, 0.823], [-2.492, -1.439, 0.823], [-4.984, 2.878, 0.823], [-4.984, 0.0, 1.417], [-7.476, -4.316, 1.417], [-2.492, 4.316, 1.417], [-4.228, 1.567, 2.24], [-6.72, -0.128, 2.24], [-4.005, -1.439, 2.24], [-6.72, -2.75, 2.24], [-1.736, -0.128, 2.24], [-6.498, 2.878, 2.24], [-1.736, 5.884, 2.24], [-4.228, 4.188, 2.24], [-1.513, 2.878, 2.24], [-2.492, 1.439, 3.064], [-4.984, -2.878, 3.064], [0.0, 5.755, 3.064], [0.0, 2.878, 3.657], [-2.492, -1.439, 3.657], [-4.984, 2.878, 3.657], [-5.742, -1.57, 4.479], [-3.248, 0.128, 4.488], [-5.96, 1.439, 4.484], [-0.752, 7.066, 4.482], [-5.742, 4.442, 4.478], [-0.978, 1.435, 4.484], [-3.248, 2.742, 4.482], [-0.755, 4.443, 4.475], [-3.47, 5.752, 4.473], [-4.986, -0.006, 5.32], [-7.473, -4.319, 5.313], [-2.49, 4.313, 5.297], [-2.494, 1.424, 5.911], [-4.98, -2.885, 5.897], [0.006, 5.76, 5.906], [-4.005, 4.306, 6.707], [-6.49, 0.003, 6.713], [-4.232, -1.314, 6.713], [-1.732, 5.618, 6.708], [-1.724, 2.999, 6.713], [-1.508, -0.023, 6.727], [-6.718, -3.029, 6.722], [-6.709, 3.003, 6.742], [-4.231, 1.3, 6.746], [-7.455, -1.448, 7.482], [-2.504, -1.459, 7.526], [-4.972, 2.878, 7.545], [-2.472, 4.298, 8.135], [-0.018, 8.591, 8.173], [-4.988, 0.008, 8.191], [-3.256, 5.857, 8.916], [-5.965, -1.472, 8.926], [-3.467, 2.87, 8.944], [-3.218, -0.143, 8.952], [-0.814, 1.531, 8.959], [-0.737, 4.206, 8.957], [-5.743, 4.196, 9.007], [-5.804, 1.543, 9.021], [-0.939, 7.131, 9.01], [-4.942, 5.747, 9.819], [-2.536, 1.407, 9.916], [-7.467, 1.399, 10.031], [-0.08, 2.861, 10.2], [-2.47, 7.177, 10.309], [-4.988, 2.859, 10.333], [-4.058, 1.428, 11.075], [-4.185, -1.587, 11.104], [-6.51, -2.77, 11.185], [-1.635, 5.663, 11.157], [-1.713, 2.727, 11.214], [-1.584, -0.004, 11.209], [-4.2, 4.374, 11.289], [-6.64, 2.806, 11.357], [-6.814, -0.113, 11.36], [-2.452, 4.262, 12.217], [-7.432, -4.202, 12.255], [-5.555, -1.24, 12.481], [-4.039, 1.331, 12.916], [-4.709, 5.058, 13.396], [-1.69, 1.836, 13.407], [-6.242, 2.494, 13.459], [-0.148, 4.26, 13.489], [-3.194, -0.957, 13.567], [-6.843, -2.403, 14.267], [-3.714, 3.052, 14.45], [-2.337, 5.444, 14.428], [-0.804, 8.115, 14.471], [-5.345, 0.213, 14.509], [-5.924, 4.103, 15.351], [-1.408, 3.277, 15.368], [-4.451, -1.995, 15.384], [-7.45, 1.536, 15.377], [-2.892, 0.696, 15.377], [-6.571, -0.768, 16.42], [-0.543, 1.053, 16.439], [-5.043, 1.933, 16.379], [-2.096, 7.076, 16.377], [-3.549, 4.475, 16.473], [-1.215, 4.844, 17.4], [-2.706, 2.264, 17.383], [-7.204, 3.135, 17.37], [-4.216, -0.299, 17.302], [-5.693, -2.952, 17.438], [-3.332, 6.1, 18.385], [-4.834, 3.479, 18.388], [-1.87, 0.036, 18.381], [-6.342, 0.914, 18.348], [-0.365, 2.615, 18.406], [-5.428, -1.268, 19.338], [-6.994, -3.971, 19.377], [-3.964, 1.234, 19.396], [-0.987, 6.446, 19.381], [-2.451, 3.844, 19.391], [-0.076, 4.284, 20.39], [-1.618, 1.562, 20.492], [-6.094, 2.47, 20.384], [-3.117, -0.985, 20.458], [-4.588, 5.087, 20.363]]}}, {"contact_face": "(101)", "contact_strains_percent": [2.3, -4.9], "area_angstrom2": 64.5, "formula": "Ga55Ni40O90Ta24", "electron_barrier_eV": 0.5, "hole_barrier_eV": 4.12, "interface_energy_J_per_m2": -0.31, "rough_electron_barriers_at_the_semiconductors_upper_and_lower_faces_from_the_field_in_its_middle_eV": [0.3, 0.7], "k_mesh": [4, 4, 1], "largest_force_eV_per_angstrom": 0.111, "relaxation_settled": true, "thickest_mixed_layer_angstrom": 0.4, "contact_atoms": 64, "contact_atoms_over_3.6_angstrom_from_the_semiconductors": 35, "structure_from_the_learned_potential": {"lattice_angstrom": [[0.0, 8.633, 0.0], [-7.476, -4.317, 0.0], [-0.682, 1.813, 35.146]], "species": ["Ta", "Ta", "Ta", "Ta", "Ta", "Ni", "Ni", "Ni", "Ni", "Ni", "Ni", "Ni", "Ni", "Ni", "Ni", "Ga", "Ta", "Ta", "Ta", "Ta", "O", "O", "O", "O", "O", "O", "O", "O", "O", "Ga", "Ga", "Ga", "Ga", "Ga", "Ga", "O", "O", "O", "O", "O", "O", "O", "O", "O", "Ga", "Ga", "Ga", "Ga", "Ga", "Ga", "O", "O", "O", "O", "O", "O", "O", "O", "O", "Ga", "Ga", "Ga", "Ga", "Ga", "Ga", "O", "O", "O", "O", "O", "O", "O", "O", "O", "Ga", "Ga", "Ga", "Ga", "Ga", "Ga", "O", "O", "O", "O", "O", "O", "O", "O", "O", "Ga", "Ga", "Ga", "Ga", "Ga", "Ga", "O", "O", "O", "O", "O", "O", "O", "O", "O", "Ga", "Ga", "Ga", "Ga", "Ga", "Ga", "O", "O", "O", "O", "O", "O", "O", "O", "O", "Ga", "Ga", "Ga", "Ga", "Ga", "Ga", "O", "O", "O", "O", "O", "O", "O", "O", "O", "Ga", "Ga", "Ga", "Ga", "Ga", "Ga", "O", "O", "O", "O", "O", "O", "O", "O", "O", "Ga", "Ga", "Ga", "Ga", "Ga", "Ga", "O", "O", "O", "O", "O", "O", "O", "O", "O", "Ta", "Ta", "Ta", "Ta", "Ta", "Ni", "Ni", "Ni", "Ni", "Ni", "Ni", "Ni", "Ni", "Ni", "Ni", "Ta", "Ta", "Ta", "Ta", "Ta", "Ni", "Ni", "Ni", "Ni", "Ni", "Ni", "Ni", "Ni", "Ni", "Ni", "Ta", "Ta", "Ta", "Ta", "Ta", "Ni", "Ni", "Ni", "Ni", "Ni", "Ni", "Ni", "Ni", "Ni", "Ni"], "cartesian_positions_angstrom": [[-4.116, 4.485, -15.915], [-5.546, 0.188, -15.767], [-1.081, 4.504, -15.714], [-7.137, -4.134, -15.69], [-2.598, 0.189, -15.694], [-5.466, 2.635, -14.844], [-4.119, -1.627, -14.745], [-1.075, 6.841, -14.662], [-2.549, 2.654, -14.65], [-7.215, -1.622, -14.583], [-2.896, 5.103, -13.981], [-5.529, 5.141, -13.953], [-1.176, 0.732, -13.764], [-6.746, 0.831, -13.795], [-4.026, 0.706, -13.652], [-6.974, 3.379, -13.014], [-4.177, 3.205, -12.794], [-2.478, -1.36, -12.7], [-5.631, -1.214, -12.673], [-1.22, 3.986, -12.667], [-6.836, 0.109, -11.748], [-3.946, 1.58, -11.707], [-1.533, 5.741, -11.582], [-4.072, -1.607, -11.458], [-6.452, -2.437, -11.259], [-6.474, 2.834, -11.253], [-1.455, 2.724, -11.26], [-4.222, 4.182, -11.125], [-1.875, -0.31, -11.108], [-2.528, 1.378, -10.443], [-7.441, 1.466, -10.412], [-4.915, 5.712, -10.28], [-5.046, 2.919, -9.842], [-7.456, -1.583, -9.825], [-2.428, -1.361, -9.585], [-0.71, 4.384, -9.14], [-5.926, 1.406, -9.09], [-3.268, 2.71, -9.072], [-3.376, 5.773, -9.048], [-0.983, 1.354, -9.023], [-3.318, 0.153, -8.992], [-0.696, 7.021, -8.963], [-5.732, 4.462, -8.946], [-5.714, -1.571, -8.949], [-2.456, 4.271, -8.213], [-5.022, 0.005, -8.121], [-7.457, 4.316, -8.1], [-2.511, 1.429, -7.56], [0.004, 5.753, -7.533], [-4.996, -2.874, -7.471], [-1.722, 3.0, -6.815], [-1.739, 5.613, -6.797], [-1.528, -0.024, -6.778], [-3.989, 4.3, -6.789], [-6.512, -0.003, -6.769], [-6.704, 3.0, -6.756], [-4.243, 1.312, -6.757], [-4.21, -1.312, -6.747], [-6.737, -3.005, -6.727], [-0.014, 2.884, -5.889], [-2.484, -1.451, -5.887], [-4.976, 2.875, -5.894], [-4.974, 0.002, -5.282], [-7.475, -4.316, -5.28], [-2.498, 4.316, -5.328], [-3.237, -0.127, -4.505], [-0.769, 1.57, -4.514], [-3.463, 2.871, -4.525], [-5.73, 4.193, -4.515], [-3.252, 5.88, -4.52], [-5.962, -1.441, -4.514], [-0.76, 4.193, -4.528], [-5.746, 1.567, -4.507], [-0.975, 7.184, -4.52], [-2.492, 1.439, -3.657], [-4.984, -2.878, -3.657], [0.0, 5.755, -3.657], [0.0, 2.878, -3.064], [-2.492, -1.439, -3.064], [-4.984, 2.878, -3.064], [-6.72, 0.128, -2.24], [-1.736, 2.75, -2.24], [-6.498, -2.878, -2.24], [-1.736, 0.128, -2.24], [-4.228, -1.567, -2.24], [-1.513, 5.755, -2.24], [-4.228, 4.445, -2.24], [-6.72, 2.75, -2.24], [-4.005, 1.439, -2.24], [-4.984, 0.0, -1.417], [-7.476, -4.316, -1.417], [-2.492, 4.316, -1.417], [-2.492, 1.439, -0.823], [-4.984, 5.755, -0.823], [-7.476, 1.439, -0.823], [-0.757, 1.311, 0.0], [-5.741, -1.311, 0.0], [-0.979, 4.316, 0.0], [-3.249, 5.627, 0.0], [-0.757, 7.322, 0.0], [-3.471, 0.0, 0.0], [-5.741, 1.311, 0.0], [-3.249, 3.006, 0.0], [-5.963, 4.316, 0.0], [0.0, 2.878, 0.823], [-2.492, -1.439, 0.823], [-4.984, 2.878, 0.823], [-4.984, 0.0, 1.417], [-7.476, -4.316, 1.417], [-2.492, 4.316, 1.417], [-4.228, 1.567, 2.24], [-6.72, -0.128, 2.24], [-4.005, -1.439, 2.24], [-6.72, -2.75, 2.24], [-1.736, -0.128, 2.24], [-6.498, 2.878, 2.24], [-1.736, 5.884, 2.24], [-4.228, 4.188, 2.24], [-1.513, 2.878, 2.24], [-2.492, 1.439, 3.064], [-4.984, -2.878, 3.064], [0.0, 5.755, 3.064], [0.0, 2.878, 3.657], [-2.492, -1.439, 3.657], [-4.984, 2.878, 3.657], [-5.754, -1.571, 4.515], [-3.238, 0.131, 4.54], [-5.953, 1.446, 4.525], [-0.76, 7.074, 4.522], [-5.731, 4.438, 4.52], [-0.993, 1.447, 4.526], [-3.259, 2.755, 4.538], [-0.744, 4.437, 4.503], [-3.479, 5.771, 4.534], [-4.986, -0.007, 5.302], [-7.472, -4.301, 5.262], [-2.484, 4.322, 5.288], [-2.485, 1.466, 5.926], [-5.037, -2.87, 5.912], [0.025, 5.732, 5.883], [-1.71, 5.596, 6.683], [-4.281, -1.273, 6.745], [-6.764, -2.999, 6.753], [-6.738, 3.001, 6.758], [-1.576, -0.023, 6.828], [-4.025, 4.34, 6.788], [-4.223, 1.328, 6.801], [-6.498, 0.025, 6.798], [-1.732, 2.994, 6.823], [-2.546, 7.108, 7.358], [-4.995, 2.894, 7.527], [-7.467, -1.394, 7.696], [-0.035, 8.571, 8.074], [-2.539, 4.347, 8.155], [-4.983, 0.07, 8.178], [-3.164, 6.038, 8.849], [-0.844, 4.306, 9.004], [-5.923, -1.353, 9.021], [-5.799, 4.285, 9.018], [-0.915, 7.246, 9.198], [-5.822, 1.654, 9.044], [-0.564, 1.499, 9.074], [-3.431, 2.877, 9.068], [-3.308, 0.136, 9.215], [-0.097, 5.668, 10.268], [-2.148, 1.603, 10.309], [-6.115, -2.778, 10.408], [-2.722, -1.432, 10.433], [-5.028, 3.0, 10.514], [-3.683, 4.848, 11.252], [-4.183, 0.404, 11.285], [-1.542, 3.929, 11.412], [-0.183, 8.145, 11.372], [-6.414, -0.481, 11.561], [-4.532, -1.884, 12.262], [-0.361, 1.96, 12.274], [-3.403, 2.395, 12.384], [-1.704, 6.283, 12.424], [-6.208, 1.998, 12.404], [-1.894, 0.185, 13.168], [-6.186, 4.521, 13.241], [-0.276, 4.45, 13.432], [-3.264, 4.605, 13.566], [-4.781, 0.285, 13.564], [-3.253, -1.64, 14.478], [-4.812, 2.692, 14.483], [-6.196, -1.67, 14.339], [-0.242, 7.039, 14.314], [-1.814, 2.657, 14.371], [-3.172, 0.821, 15.409], [-4.864, 5.141, 15.469], [-6.352, 0.812, 15.467], [-0.288, 0.825, 15.21], [-1.656, 5.147, 15.408], [-3.253, 3.271, 16.405], [-4.772, -1.029, 16.417], [-6.294, 3.274, 16.409], [-0.288, 3.231, 16.386], [-1.733, -1.01, 16.375], [-3.189, 5.755, 17.326], [-4.732, 1.387, 17.387], [-6.401, -2.93, 17.398], [-0.314, 5.722, 17.452], [-1.743, 1.412, 17.407], [-3.211, -0.454, 18.438], [-4.691, 3.871, 18.342], [-6.361, -0.453, 18.438], [-0.32, 8.158, 18.428], [-1.794, 3.873, 18.423]]}, "structure_relaxed_in_r2scan": {"lattice_angstrom": [[0.0, 8.633, 0.0], [-7.476, -4.317, 0.0], [-0.629, 1.816, 35.065]], "species": ["Ta", "Ta", "Ta", "Ta", "Ta", "Ni", "Ni", "Ni", "Ni", "Ni", "Ni", "Ni", "Ni", "Ni", "Ni", "Ga", "Ta", "Ta", "Ta", "Ta", "O", "O", "O", "O", "O", "O", "O", "O", "O", "Ga", "Ga", "Ga", "Ga", "Ga", "Ga", "O", "O", "O", "O", "O", "O", "O", "O", "O", "Ga", "Ga", "Ga", "Ga", "Ga", "Ga", "O", "O", "O", "O", "O", "O", "O", "O", "O", "Ga", "Ga", "Ga", "Ga", "Ga", "Ga", "O", "O", "O", "O", "O", "O", "O", "O", "O", "Ga", "Ga", "Ga", "Ga", "Ga", "Ga", "O", "O", "O", "O", "O", "O", "O", "O", "O", "Ga", "Ga", "Ga", "Ga", "Ga", "Ga", "O", "O", "O", "O", "O", "O", "O", "O", "O", "Ga", "Ga", "Ga", "Ga", "Ga", "Ga", "O", "O", "O", "O", "O", "O", "O", "O", "O", "Ga", "Ga", "Ga", "Ga", "Ga", "Ga", "O", "O", "O", "O", "O", "O", "O", "O", "O", "Ga", "Ga", "Ga", "Ga", "Ga", "Ga", "O", "O", "O", "O", "O", "O", "O", "O", "O", "Ga", "Ga", "Ga", "Ga", "Ga", "Ga", "O", "O", "O", "O", "O", "O", "O", "O", "O", "Ta", "Ta", "Ta", "Ta", "Ta", "Ni", "Ni", "Ni", "Ni", "Ni", "Ni", "Ni", "Ni", "Ni", "Ni", "Ta", "Ta", "Ta", "Ta", "Ta", "Ni", "Ni", "Ni", "Ni", "Ni", "Ni", "Ni", "Ni", "Ni", "Ni", "Ta", "Ta", "Ta", "Ta", "Ta", "Ni", "Ni", "Ni", "Ni", "Ni", "Ni", "Ni", "Ni", "Ni", "Ni"], "cartesian_positions_angstrom": [[-4.184, 4.45, -15.862], [-5.601, 0.169, -15.731], [-1.115, 4.474, -15.681], [-7.195, -4.142, -15.648], [-2.649, 0.156, -15.635], [-5.554, 2.625, -14.788], [-4.2, -1.64, -14.704], [-1.104, 6.825, -14.632], [-2.536, 2.655, -14.506], [-7.215, -1.638, -14.56], [-2.911, 5.114, -13.952], [-5.588, 5.139, -13.883], [-1.222, 0.716, -13.709], [-6.791, 0.797, -13.752], [-4.086, 0.731, -13.669], [-7.032, 3.351, -13.001], [-4.21, 3.2, -12.786], [-2.548, -1.388, -12.686], [-5.7, -1.218, -12.648], [-1.272, 4.065, -12.586], [-6.902, 0.11, -11.625], [-4.074, 1.696, -11.423], [-1.603, 5.808, -11.399], [-4.094, -1.524, -11.37], [-6.468, -2.429, -11.205], [-6.499, 2.904, -11.234], [-1.472, 2.78, -11.16], [-4.195, 4.219, -11.094], [-1.874, -0.252, -11.123], [-2.514, 1.385, -10.424], [-7.422, 1.517, -10.386], [-4.922, 5.711, -10.271], [-4.97, 2.876, -9.915], [-7.469, -1.545, -9.817], [-2.437, -1.388, -9.686], [-0.698, 4.409, -9.033], [-5.925, 1.433, -9.035], [-3.242, 2.717, -8.97], [-3.396, 5.791, -8.978], [-0.96, 1.374, -8.967], [-3.28, 0.13, -8.943], [-0.722, 7.035, -8.933], [-5.701, 4.438, -8.919], [-5.726, -1.562, -8.9], [-2.456, 4.282, -8.208], [-4.999, 0.012, -8.135], [-7.434, 4.304, -8.134], [-2.489, 1.432, -7.564], [0.009, 5.741, -7.552], [-4.983, -2.874, -7.495], [-1.719, 3.0, -6.746], [-1.724, 5.613, -6.743], [-1.509, -0.01, -6.723], [-3.986, 4.315, -6.729], [-6.492, 0.008, -6.719], [-6.709, 2.992, -6.723], [-4.226, 1.306, -6.715], [-4.214, -1.317, -6.695], [-6.718, -3.012, -6.693], [0.001, 2.881, -5.896], [-2.477, -1.45, -5.897], [-4.974, 2.877, -5.906], [-4.971, 0.002, -5.299], [-7.476, -4.315, -5.304], [-2.489, 4.314, -5.332], [-3.242, -0.13, -4.469], [-0.757, 1.568, -4.475], [-3.465, 2.878, -4.487], [-5.738, 4.187, -4.479], [-3.242, 5.878, -4.479], [-5.961, -1.435, -4.477], [-0.757, 4.188, -4.486], [-5.737, 1.566, -4.473], [-0.974, 7.191, -4.482], [-2.492, 1.439, -3.657], [-4.984, -2.878, -3.657], [0.0, 5.755, -3.657], [0.0, 2.878, -3.064], [-2.492, -1.439, -3.064], [-4.984, 2.878, -3.064], [-6.72, 0.128, -2.24], [-1.736, 2.75, -2.24], [-6.498, -2.878, -2.24], [-1.736, 0.128, -2.24], [-4.228, -1.567, -2.24], [-1.513, 5.755, -2.24], [-4.228, 4.445, -2.24], [-6.72, 2.75, -2.24], [-4.005, 1.439, -2.24], [-4.984, 0.0, -1.417], [-7.476, -4.316, -1.417], [-2.492, 4.316, -1.417], [-2.492, 1.439, -0.823], [-4.984, 5.755, -0.823], [-7.476, 1.439, -0.823], [-0.757, 1.311, 0.0], [-5.741, -1.311, 0.0], [-0.979, 4.316, 0.0], [-3.249, 5.627, 0.0], [-0.757, 7.322, 0.0], [-3.471, 0.0, 0.0], [-5.741, 1.311, 0.0], [-3.249, 3.006, 0.0], [-5.963, 4.316, 0.0], [0.0, 2.878, 0.823], [-2.492, -1.439, 0.823], [-4.984, 2.878, 0.823], [-4.984, 0.0, 1.417], [-7.476, -4.316, 1.417], [-2.492, 4.316, 1.417], [-4.228, 1.567, 2.24], [-6.72, -0.128, 2.24], [-4.005, -1.439, 2.24], [-6.72, -2.75, 2.24], [-1.736, -0.128, 2.24], [-6.498, 2.878, 2.24], [-1.736, 5.884, 2.24], [-4.228, 4.188, 2.24], [-1.513, 2.878, 2.24], [-2.492, 1.439, 3.064], [-4.984, -2.878, 3.064], [0.0, 5.755, 3.064], [0.0, 2.878, 3.657], [-2.492, -1.439, 3.657], [-4.984, 2.878, 3.657], [-5.748, -1.569, 4.471], [-3.246, 0.138, 4.494], [-5.962, 1.445, 4.479], [-0.749, 7.084, 4.482], [-5.738, 4.441, 4.482], [-0.994, 1.44, 4.486], [-3.252, 2.756, 4.493], [-0.752, 4.445, 4.466], [-3.48, 5.759, 4.475], [-4.994, 0.001, 5.3], [-7.469, -4.296, 5.285], [-2.487, 4.324, 5.293], [-2.491, 1.459, 5.928], [-5.027, -2.868, 5.917], [0.018, 5.746, 5.896], [-1.733, 5.642, 6.633], [-4.253, -1.276, 6.676], [-6.764, -3.012, 6.698], [-6.712, 2.992, 6.751], [-1.545, -0.031, 6.778], [-4.01, 4.343, 6.737], [-4.236, 1.341, 6.748], [-6.484, 0.02, 6.72], [-1.726, 2.998, 6.756], [-2.552, 7.146, 7.416], [-4.959, 2.907, 7.571], [-7.464, -1.402, 7.657], [-0.028, 8.542, 8.093], [-2.52, 4.366, 8.137], [-4.993, 0.064, 8.152], [-3.155, 6.032, 8.858], [-0.775, 4.335, 8.842], [-5.909, -1.428, 8.865], [-5.791, 4.251, 8.993], [-0.904, 7.225, 9.226], [-5.785, 1.61, 9.084], [-0.571, 1.489, 9.037], [-3.449, 2.918, 9.014], [-3.272, 0.087, 9.058], [-0.13, 5.537, 10.292], [-2.11, 1.578, 10.345], [-6.111, -2.7, 10.391], [-2.722, -1.352, 10.434], [-5.028, 3.002, 10.523], [-3.63, 4.89, 11.107], [-4.299, 0.401, 11.188], [-1.609, 3.823, 11.536], [-0.163, 8.119, 11.331], [-6.454, -0.51, 11.61], [-4.56, -1.923, 12.219], [-0.359, 1.911, 12.227], [-3.467, 2.305, 12.375], [-1.709, 6.273, 12.366], [-6.221, 2.006, 12.398], [-1.858, 0.143, 13.18], [-6.241, 4.495, 13.26], [-0.295, 4.463, 13.481], [-3.325, 4.585, 13.474], [-4.77, 0.268, 13.516], [-3.257, -1.659, 14.404], [-4.836, 2.682, 14.431], [-6.223, -1.703, 14.3], [-0.278, 6.998, 14.327], [-1.829, 2.642, 14.295], [-3.196, 0.809, 15.362], [-4.829, 5.117, 15.441], [-6.32, 0.807, 15.436], [-0.325, 0.797, 15.238], [-1.755, 5.132, 15.38], [-3.257, 3.242, 16.37], [-4.784, -1.055, 16.382], [-6.289, 3.264, 16.382], [-0.306, 3.214, 16.363], [-1.77, -1.034, 16.358], [-3.214, 5.729, 17.329], [-4.723, 1.37, 17.365], [-6.39, -2.945, 17.346], [-0.316, 5.709, 17.372], [-1.775, 1.379, 17.387], [-3.241, -0.484, 18.445], [-4.69, 3.856, 18.34], [-6.358, -0.479, 18.4], [-0.309, 8.162, 18.364], [-1.803, 3.852, 18.397]]}}], "notes_on_the_results": {"notes": ["in cells 1 and 2 the two interfaces together hold much more O than the semiconductor's formula gives, as the search could add and remove atoms; a real contact with less O to draw on could have another barrier", "at electron barriers under 0.27 eV the Fermi level is inside r²SCAN's own conduction band, whose electrons may hold the barrier up", "a negative interface energy may mean that the two crystals gain by reacting, or may come from where a free chemical potential was put in its range. The barrier is that of the arrangements found, and another search could give a different one", "the search could add or remove atoms at the chemical potentials given, as if from a reservoir, and the interface energy includes what that gained; had the two crystals been their only source, with pure elements left over, the same cells would give 1.48 J/m², or less if those elements reacted in turn"]}, "run_times": ["structure search with the learned potential PET-MAD, 3 runs (209 to 234 atoms): 1,072 to 1,276 s each on 16 vCPUs (AMD EPYC).", "r²SCAN relaxation in our DFT code, 2 runs (209 to 223 atoms): 359 to 398 s each on 16 vCPUs (AMD EPYC).", "r²SCAN single point in our DFT code (223 atoms): 4,824 s on 16 vCPUs (AMD EPYC).", "r²SCAN single point in our DFT code (209 atoms): 444 s on 16 vCPUs (AMD EPYC)."]}